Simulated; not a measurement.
{"formula": "TlNpSnSe3", "space_group": "P2_1/m", "property": "Bader charges", "method": {"name": "r²SCAN+rVV10, with Bader's analysis of the density", "program": "our DFT code", "known_error": "In our tests on over 100 crystals, our DFT code's and VASP's mean charges of an element differed by 0.01 e in the median, and by about 0.3 e at most, in perchlorates, where our DFT code's match a calculation with all the electrons."}, "notes": ["Sites are numbered by element in the order of the structure's list, and are given only where an element's atoms differ by 0.05 e or more.", "A Bader charge is not an oxidation state: in a salt it's usually smaller, and in an alloy it also counts how the atoms share the space.", "Our own script averages the atoms' charges, and gives any maximum of the density on a bond between two like atoms of a non-metal or metalloid to those atoms.", "The values leave out spin–orbit coupling.", "The remaining notes are on the crystal's structure and ground state.", "A partly filled 5f shell has several states in r²SCAN, and a calculation can end in one that is up to 0.1 eV per atom above the lowest, with another gap and another ranking of the magnetic orders.", "The ground state's moments on neptunium are the spins alone, without the orbital moments that spin–orbit coupling brings. The real moments on neptunium, and their order, may be quite different, or they may vanish.", "r²SCAN puts the filled 5f levels of neptunium too high and the empty ones too low, so the real gap may be much wider than r²SCAN's.", "The ground state's two gaps alone don't show whether spin–orbit coupling has inverted the bands.", "With spin–orbit coupling a gap in r²SCAN+rVV10 is usually too narrow, unless the bands are inverted, so it needn't be nearer the real one than the gap without.", "r²SCAN+rVV10 can choose the wrong magnetic order, or give one to a crystal that really has none."], "caution": "The crystal's structure or ground state is in some doubt; see the notes after the results.", "structure": {"cell": {"a": 9.236, "b": 4.173, "c": 9.567, "beta": 99.19}, "sites": [["Tl", "2e", 0.1646, 0.25, 0.1729], ["Np", "2e", 0.6359, 0.25, 0.1663], ["Sn", "2e", 0.1395, 0.25, 0.532], ["Se", "2e", 0.1346, 0.25, 0.8164], ["Se", "2e", 0.5868, 0.25, 0.8563], ["Se", "2e", 0.6702, 0.25, 0.4744]], "relaxed_in": "r²SCAN+rVV10", "starting_structure": "a calculated one from the Alexandria database"}, "values": {"mean_charges_e": {"Tl": 0.56, "Np": 1.76, "Sn": 0.73, "Se": -1.02}, "charges_of_unlike_sites_e": {"Se1": -1.05, "Se2": -1.14, "Se3": -0.86}, "mean_basin_volumes_Å3": {"Tl": 32.2, "Np": 21.9, "Sn": 25.4, "Se": 34.2}}, "ground_state": {"method": "r²SCAN+rVV10", "program": "our DFT code", "energy_above_hull_meV_per_atom": 55, "magnetic_order": "ferromagnetic", "kind_of_order_is_decided_in_this_method": false}, "notes_on_the_results": {"notes": ["The remaining notes are on the crystal's structure and ground state.", "The magnetic order is undecided, since an order that lay near or below parallel spins in rougher runs has no final run on this structure."]}, "run_times": {"this_property": ["Our DFT code, r²SCAN+rVV10 single point with Bader charges (24 atoms, 54 k-points, spin-polarised): 5.3 min on 16 vCPUs (AMD EPYC)."]}}